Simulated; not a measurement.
{"formula": "Na4MoO5", "space_group": "P-1", "property": "elastic stiffness", "method": {"name": "r²SCAN, from the stresses under strains of about 1% with the atoms relaxed, at 0 K", "program": "dft", "known_error": "In our tests of r²SCAN on semiconductors and insulators without moments, the bulk modulus was typically 6% from the measured one (167 crystals), and the shear modulus 4%, mostly too high (57)."}, "notes": ["The constants are the independent ones, in Voigt's notation, with x along a and y in the plane of a and b.", "The first three moduli are a polycrystal's, as Hill's means of Reuss's and Voigt's bounds, and they give the sound speeds and the Debye temperature. The hydrostatic bulk modulus is a single crystal's, in the limit of zero pressure. The minimum conductivity is Cahill's estimate of what vibrations alone would carry in the same solid fully disordered, at high temperature, and isn't the crystal's.", "An elastically stable crystal can still have unstable vibrations.", "The remaining notes are on the crystal's structure and ground state.", "In a wide-gap oxide of Ti, V, Nb, Ta, Mo or W, the gap in r²SCAN is typically 0 to 15% below the measured edge of absorption, by our tests."], "values": {"bulk_modulus_GPa": 54.2, "shear_modulus_GPa": 38.0, "young_modulus_GPa": 92.5, "poisson_ratio": 0.22, "elastically_stable": true, "elastic_constants_GPa": {"C11": 121, "C12": 25.5, "C13": 21.7, "C22": 106, "C23": 31.0, "C33": 106, "C44": 38.4, "C55": 35.2, "C66": 37.2, "C14": -3.0, "C15": -1.5, "C16": -2.1, "C24": 0.4, "C25": 1.4, "C26": 10.3, "C34": 6.8, "C35": 8.5, "C36": -6.2, "C45": -4.6, "C46": 2.3, "C56": -1.9}, "density_g_per_cm3": 3.58, "hydrostatic_bulk_modulus_GPa": 54.1, "bulk_modulus_bounds_GPa": [54.1, 54.4], "shear_modulus_bounds_GPa": [36.9, 39.2], "universal_anisotropy_index": 0.32, "bulk_over_shear_modulus": 1.43, "young_moduli_along_x_y_z_GPa": [112, 89.8, 89.9], "linear_compressibilities_along_x_y_z_per_TPa": [5.73, 6.17, 6.61], "longitudinal_sound_speed_km_per_s": 5.42, "transverse_sound_speed_km_per_s": 3.26, "mean_sound_speed_km_per_s": 3.61, "debye_temperature_K": 463, "minimum_lattice_thermal_conductivity_W_per_m_K": 1.2}, "structure": {"cell": {"a": 5.617, "b": 9.912, "c": 9.935, "alpha": 113.28, "beta": 96.46, "gamma": 96.24}, "sites": [["Na", "1a", 0, 0, 0], ["Na", "1h", 0.5, 0.5, 0.5], ["Na", "2i", -0.0023, 0.6017, 0.4012], ["Na", "2i", 0.0153, 0.805, 0.1949], ["Na", "2i", 0.2188, 0.5484, 0.9339], ["Na", "2i", 0.2428, 0.946, 0.5375], ["Na", "2i", 0.2635, 0.3558, 0.1576], ["Na", "2i", 0.2817, 0.1521, 0.3589], ["Na", "2i", 0.4916, 0.8967, 0.0895], ["Mo", "2i", 0.2158, 0.785, 0.7523], ["Mo", "2i", 0.4796, 0.2998, 0.7377], ["O", "2i", 0.0608, 0.3555, 0.3499], ["O", "2i", 0.1168, 0.9589, 0.7729], ["O", "2i", 0.1379, 0.7716, 0.9303], ["O", "2i", 0.1933, 0.602, 0.1909], ["O", "2i", 0.1969, 0.1899, 0.5969], ["O", "2i", 0.3355, 0.729, 0.574], ["O", "2i", 0.3771, 0.3222, 0.9094], ["O", "2i", 0.3996, 0.883, 0.3179], ["O", "2i", 0.4048, 0.4672, 0.7119], ["O", "2i", 0.4568, 0.1513, 0.1495]], "relaxed_in": "r²SCAN", "starting_structure": "a measured one from the Crystallography Open Database"}, "ground_state": {"method": "r²SCAN", "program": "dft", "energy_above_hull_meV_per_atom": 0, "magnetic_order": "none"}, "run_times": {"this_property": ["r²SCAN relaxation in a fixed cell for the elastic constants, 13 runs (40 atoms, 45 k-points): from 17 s (4 steps) to 61 s (5 steps) on 16 vCPUs, summing to 6.6 min."]}}